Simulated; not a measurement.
{"formula": "AgVO3", "space_group": "R-3", "property": "band gap", "method": {"name": "HSE06, without phonons or spin–orbit coupling, but for the values that name the coupling", "program": "dft", "known_error": "In our tests on 25 oxides of early transition metals to which it gave 2 to 4 eV, HSE06 missed the measured gap, mostly an edge of absorption, by 0.4 eV on average, and was usually too wide."}, "notes": ["HSE06's band edges were sought on its k-mesh, at points where the ground state's bands lie at or near their edges, and where its own levels pointed to a narrower gap. So a place that symmetry doesn't fix is usually taken from those bands, and is only rough.", "Coordinates of k are in the reciprocal axes of the conventional cell."], "values": {"band_gap_eV": 2.68, "gap_type": "indirect", "valence_top_at": "Γ", "conduction_bottom_at": "near k = (0.07, 0.27, 0.43)", "least_direct_gap_eV": 2.78, "least_direct_gap_at": "Γ", "band_gap_with_spin_orbit_eV": 2.64}, "structure": {"cell": {"a": 5.025, "c": 16.282}, "sites": [["Ag", "6c", 0, 0, 0.1456], ["V", "6c", 0, 0, 0.3526], ["O", "18f", 0.003, 0.3889, 0.9342]], "relaxed_in": "r²SCAN", "starting_structure": "a calculated one from the Open Quantum Materials Database"}, "ground_state": {"method": "r²SCAN", "program": "dft", "energy_above_hull_meV_per_atom": 24, "band_gap_eV": 1.66, "magnetic_order": "none"}, "notes_on_the_results": {"notes": ["The gap with spin–orbit coupling is HSE06's, less the 0.04 eV that the coupling takes from the gap in r²SCAN on this structure.", "The remaining notes are on the crystal's structure and ground state.", "The crystal lies 24 meV per atom above another structure of this formula, one from the Materials Project in space group Cm."]}, "run_times": {"this_property": ["HSE06 single point with band energies (10 atoms, 81 k-points, bands at 5 k-points): 18 s on 16 vCPUs (AMD EPYC).", "r²SCAN+SOC single point with band energies (10 atoms, 81 k-points, with a search for the band edges over many further k-points): 8 s on 16 vCPUs (AMD EPYC).", "Together these used 6.9 vCPU-minutes.", "Of these, the runs added for a study of the band edges with spin–orbit coupling (methods run: r²SCAN+SOC) used 2.1 vCPU-minutes.", "A calculation may also rest on runs that weren't added for it."]}}